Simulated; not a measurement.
{"formula": "K3Mo2Cl9", "space_group": "P6_3/m", "property": "magnetic ground state among collinear orders", "method": {"name": "r²SCAN+U+rVV10 (U = 2.7 eV on Mo)", "program": "dft", "known_error": "On oxides and halides with a U in our tests, it told rightly whether a magnet has a net moment or is an antiferromagnet in 158 of 184, missed measured ordered moments by 0.3 μB on average, and gave an order to 10 of 11 that really have none. Its competing phases and elements may have used any of our builds. Put on one zero, their energies agreed within 0.13 meV per atom in nine of ten, but about one magnetic run in fifty ended in another state."}, "notes": ["The moments are spins alone, and a site's is that within a sphere whose radius is about 0.4 of its atom's shortest bond. That holds only a third to three quarters of a 4d or 5d ion's spin."], "caution": "Some of these results are doubtful; see the notes after them.", "values": {"magnetic_order": "antiferromagnetic", "kind_of_order_is_decided_in_this_method": true, "net_moment_μB_per_formula_unit": 0.0, "site_moments_μB": {"Mo": [2.04, -2.04]}, "list_of_orders_from_another_structure_or_filling": [{"order": "the ground state's order (spins opposed in all of the Mo–Mo pairs at 3.12 Å and 1/3 at 6.97 Å)", "energy_meV_per_magnetic_atom": -776}, {"order": "spins opposed in all of the Mo–Mo pairs at 3.12 Å and 5/9 at 6.97 Å", "energy_meV_per_magnetic_atom": -776}, {"order": "spins opposed in all of the Mo–Mo pairs at 3.12 Å and none at 6.97 Å", "energy_meV_per_magnetic_atom": -774}, {"order": "spins opposed in none of the Mo–Mo pairs at 3.12 Å and 5/9 at 6.97 Å (1.4 μB on Mo)", "energy_meV_per_magnetic_atom": -0.2}, {"order": "parallel spins (1.4 μB on Mo)", "energy_meV_per_magnetic_atom": 0}]}, "structure": {"cell": {"a": 6.967, "c": 17.639}, "sites": [["K", "2a", 0, 0, 0.25], ["K", "4f", "1/3", "2/3", 0.0611], ["Mo", "4f", "1/3", "2/3", 0.6616], ["Cl", "6h", -0.0046, 0.4574, 0.25], ["Cl", "12i", 0.1245, 0.3378, 0.5868]], "relaxed_in": "r²SCAN+U+rVV10 (U = 2.7 eV on Mo)", "starting_structure": "a measured one from the Crystallography Open Database"}, "ground_state": {"method": "r²SCAN+U+rVV10", "program": "dft", "energy_above_hull_meV_per_atom": 16}, "notes_on_the_results": {"notes": ["By their coarse meshes of k-points, the list's energies can be several meV off.", "The runs in the list of orders had another structure, spin state or filling of the orbitals than the ground state, so their energies don't measure the coupling of its spins.", "In a separate calculation of its elastic constants at 0 K, a strain lowered the structure's energy, so it came out mechanically unstable. These values are for it undistorted.", "Its cell's c ends 6% longer than in the measured structure from which it began, which is beyond the usual error.", "Spins are opposed in all of the Mo–Mo pairs at 3.12 Å. The spins form alternating (001) layers, 3.1 to 5.7 Å apart.", "No state is clearly lower than this one, of those found from 18 collinear starts. The list's distances and energies, per Mo, are from rougher runs with fewer k-points, on one structure close to the final one. With the two compared states relaxed and with the full k-points, this state lies 61 meV per Mo below parallel spins. The list leaves out further states, from −0.2 up.", "Parallel spins gain 453 meV per Mo when they are relaxed from the opposed order's symmetrised structure and larger moments. That shifts atoms by up to 0.18 Å, and the gain includes any tilts or other moves that come with it. The comparison of the orders is with that state.", "A U works against bonds between atoms of Mo or W, and favours moments in their place. In our tests the U stretched the Mo–Mo pairs of four halides 0.6 to 0.7 Å beyond their measured lengths, which r²SCAN alone missed by 0.2 to 0.3. It stretched two other crystals' by 0.2, and left several as they were. In this crystal, atoms of Mo or W have moments, and their polyhedra share edges or faces. Not all such neighbours really bond. But if these do, their moments, their couplings and the gap may be false, and a form with shorter bonds may be more stable.", "The gap in r²SCAN+U+rVV10 may be too narrow, but a U on Mo or W can also open a gap in a crystal that is really a metal."]}}